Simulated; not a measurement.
{"formula": "K2ScCrS4", "space_group": "P2/m", "property": "orbital make-up of the electronic states", "method": {"name": "r²SCAN, with Löwdin's projections of the states", "program": "our DFT code", "known_error": "In our tests on 61 crystals, our DFT code and VASP agreed within 0.05 eV on a centre and 1 point on a share nine times in ten, but another choice of orbitals often changes a share by 10 to 60% of itself, and typically moves a centre by 0.1 eV, or by 0.3 for an early metal's d and 0.7 for a metal's p."}, "notes": ["Our DFT code projects the states on free atoms' orbitals, made orthogonal by Löwdin's method, and our own script averages over energy, so counts and shares are approximate.", "A shell's centre is the mean energy of the middle 80% of its filled states, over all its element's atoms, and its marks are the means around their 10% and 90% points. Its count includes its share of the bonds, so a formally empty shell has one too.", "Energies are from the valence-band top, and states are counted down to −17 eV. A shell may have gaps between its marks, so its centre is a mean and needn't be a level. Weight in a distant band can pull a mark far out, and the centre too.", "The shares of the highest filled and the lowest empty state are means over any states that are degenerate with them. Those within 0.3 eV can differ, since a flatter band nearby can outweigh that state.", "The rest of the states lies in shells that aren't named, such as most elements' outer s, or in no orbital, as between the atoms. Most metals' empty p shells aren't projected on, so their neighbours' counts and shares take in part of that weight.", "The d shell of Sc is wide enough to take in part of the neighbours' states, so its weight in the filled states can be too high.", "The remaining notes are on the crystal's structure and ground state.", "r²SCAN can choose the wrong magnetic order, or give one to a crystal that really has none."], "caution": "The crystal's structure or ground state is in some doubt; see the notes after the results.", "structure": {"cell": {"a": 6.451, "b": 3.739, "c": 7.528, "beta": 106.79}, "sites": [["K", "1a", 0, 0, 0], ["K", "1e", 0.5, 0.5, 0], ["Sc", "1f", 0, 0.5, 0.5], ["Cr", "1g", 0.5, 0, 0.5], ["S", "2m", 0.2418, 0, 0.6901], ["S", "2n", 0.2848, 0.5, 0.3172]], "relaxed_in": "r²SCAN", "starting_structure": "a calculated one from the Alexandria database"}, "values": {"filled_shells": {"K 3p": {"electrons_per_atom": 6.0, "centre_eV": -13.54, "lower_mark_eV": -13.9, "upper_mark_eV": -13.0}, "Sc 3d": {"electrons_per_atom": 1.6, "centre_eV": null, "lower_mark_eV": null, "upper_mark_eV": -1.1}, "Cr 3d": {"electrons_per_atom": 4.6, "centre_eV": -1.77, "lower_mark_eV": -4.1, "upper_mark_eV": -0.5}, "S 3p": {"electrons_per_atom": 5.0, "centre_eV": -2.08, "lower_mark_eV": -3.5, "upper_mark_eV": -0.6}}, "shares_within_0.3_eV_of_the_valence_band_top_percent": {"S 3p": 80, "Cr 3d": 16, "Sc 3d": 1, "the rest": 2}, "shares_within_0.3_eV_of_the_conduction_band_bottom_percent": {"Cr 3d": 51, "S 3p": 26, "Sc 3d": 12, "the rest": 11}, "shares_of_the_highest_filled_state_percent": {"S 3p": 99, "the rest": 1}, "shares_of_the_lowest_empty_state_percent": {"Cr 3d": 56, "S 3p": 23, "Sc 3d": 8, "the rest": 14}}, "ground_state": {"method": "r²SCAN", "program": "our DFT code", "energy_above_hull_meV_per_atom": 26, "magnetic_order": "antiferromagnetic"}, "notes_on_the_results": {"notes": ["Part of Sc 3d lies far down, among the s bands, which pull its lower mark down to −9.2 eV, and can pull its centre too, which comes out at −2.62 eV, so neither is given as a value.", "The highest energy at which K 3p holds most of the states is −13.12 eV, and the next band begins 0.20 eV above that.", "The remaining notes are on the crystal's structure and ground state.", "Without a U, the gap in r²SCAN of a compound with moments on an open d shell can be several times too narrow."]}, "run_times": {"this_property": ["Our DFT code, r²SCAN single point with density of states (16 atoms, 63 k-points, 525-point k-mesh for the density of states, spin-polarised): 72 s on 16 vCPUs (Intel Xeon)."]}}